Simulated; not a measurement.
{"formula": "Cs2BH4", "space_group": "P2_1/m", "property": "relaxed structure and formation energy", "method": {"name": "r²SCAN+rVV10", "program": "dft", "known_error": "On layered crystals in our tests, it missed measured formation enthalpies by 0.08 eV per atom and volumes by 1.9% on average. Its competing phases and elements may have used any of our builds. Put on one zero, their energies agreed within 0.13 meV per atom in nine of ten, but about one magnetic run in fifty ended in another state."}, "notes": ["A learned potential took the relaxation's first steps, and DFT finished it. No distortion of lower symmetry was looked for, except any that an order of spins or orbitals brings, so the crystal may be unstable against one.", "The hull is built from a list of measured and predicted phases of these elements, in the same method. Most of those were relaxed by a learned potential and then loosely by DFT, which in a few left the potential's cell as it was.", "The states at the Fermi level are averaged over about 0.1 eV.", "The formation energy leaves out zero-point energy, which matters with so much hydrogen.", "A label such as Cs1 counts that element's sites, in the structure's order.", "The formation energy is relative to bcc Cs, α-rhombohedral B and H₂ molecules.", "Our list of phases has no other structure of this formula, so none was compared."], "structure": {"cell": {"a": 8.79, "b": 5.107, "c": 9.578, "beta": 107.32}, "sites": [["Cs", "2e", 0.0057, 0.25, 0.2607], ["Cs", "2e", 0.4907, 0.25, 0.7351], ["B", "2e", 0.7527, 0.25, 0.5015], ["H", "2e", 0.7086, 0.25, 0.3673], ["H", "2e", 0.899, 0.25, 0.5457], ["H", "4f", 0.2986, 0.5535, 0.4538]], "relaxed_in": "r²SCAN+rVV10", "before_relaxation": {"source": "a calculated one from the Alexandria database", "space_group": "P2_1/m", "cell": {"a": 8.856, "b": 5.247, "c": 9.408, "beta": 105.91}, "sites": [["Cs", "2e", 0.0157, 0.25, 0.2567], ["Cs", "2e", 0.4826, 0.25, 0.7412], ["B", "2e", 0.7518, 0.25, 0.5018], ["H", "2e", 0.7129, 0.25, 0.3654], ["H", "2e", 0.8964, 0.25, 0.548], ["H", "4f", 0.3012, 0.5579, 0.4535]]}}, "values": {"formation_energy_eV_per_atom": -0.379, "energy_above_hull_meV_per_atom": 28, "cohesive_energy_eV_per_atom": 2.84, "band_gap_eV": 0.0, "states_at_fermi_level_per_eV_per_atom": 0.17, "unenhanced_sommerfeld_coefficient_mJ_per_K2_per_mol_of_atoms": 0.39, "density_g_per_cm3": 2.27, "volume_Å3_per_atom": 29.32, "magnetic_order": "none", "dimensions_of_bonding": 2, "is_polar": false, "nearest_neighbours_Å": {"B–H": 1.23, "Cs–H": 3.07}, "neighbours": {"Cs1": "6 H at 3.07 to 3.14 Å", "Cs2": "6 H (2 at 3.09, 2 at 3.11 and 2 at 3.13 Å)", "B": "4 H at 1.23 Å", "H1": "1 B at 1.23 Å and 3 Cs (1 at 3.07 and 2 at 3.09 Å)", "H2": "1 B at 1.23 Å and 3 Cs (2 at 3.12 and 1 at 3.14 Å)", "H3": "1 B at 1.23 Å and 3 Cs (1 at 3.10, 1 at 3.11 and 1 at 3.13 Å)"}, "lowest_mixture_of_other_formulas": [{"formula": "CsBH4", "space_group": "P4/nmm", "share_of_atoms": 0.857, "formation_energy_eV_per_atom": -0.476, "structure_is_from": "our own calculations"}, {"formula": "Cs", "share_of_atoms": 0.143}], "energy_above_that_mixture_meV_per_atom": 28}, "notes_on_the_results": {"notes": ["The strongest bonds, judged by their lengths, form layers, and the shortest contact between those is Cs–Cs at 5.58 Å.", "No moments survive from a start with parallel spins.", "Its electrons could fill whole bands, but these overlap the next by at least 0.97 eV."]}, "run_times": {"relaxation_and_ground_state": ["The learned potential PET-MAD, first guess at the structure, which DFT may not use (14 atoms): 15 s on 4 vCPUs (AMD EPYC).", "r²SCAN+rVV10 single point (14 atoms, 32 k-points, spin-polarised): 39 s on 4 vCPUs (Intel Xeon).", "r²SCAN+rVV10 single point, 2 runs (14 atoms, 80 k-points, light settings): 4 s and 8 s (spin-polarised) on 16 vCPUs (Intel Xeon).", "r²SCAN+rVV10 relaxation, 3 runs (14 atoms): from 9 s (240 k-points, 5 steps) to 13 s (100 k-points, 6 steps) on 16 vCPUs, summing to 33 s.", "r²SCAN+rVV10 single point with band energies (14 atoms, 120 k-points, bands at 186 k-points): 13 s on 16 vCPUs (Intel Xeon).", "Together these used 19 vCPU-minutes."]}}